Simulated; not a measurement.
{"formula": "Ba2AuIn4Ga3", "space_group": "P-4m2", "property": "orbital make-up of the electronic states", "method": {"name": "r²SCAN, with Löwdin's projections of the states", "program": "our DFT code", "known_error": "In our tests on 61 crystals, our DFT code and VASP agreed within 0.05 eV on a centre and 1 point on a share nine times in ten, but another choice of orbitals often changes a share by 10 to 60% of itself, and typically moves a centre by 0.1 eV, or by 0.3 for an early metal's d and 0.7 for a metal's p."}, "notes": ["Our DFT code projects the states on free atoms' orbitals, made orthogonal by Löwdin's method, and our own script averages over energy, so counts and shares are approximate.", "A shell's centre is the mean energy of the middle 80% of its filled states, over all its element's atoms, and its marks are the means around their 10% and 90% points. Its count includes its share of the bonds, so a formally empty shell has one too.", "Energies are from the Fermi level, and states are counted down to −12 eV, or −17 for Ba 5p, In 5s, In 5p, Ga 4s and Ga 4p. A shell may have gaps between its marks, so its centre is a mean and needn't be a level. Weight in a distant band can pull a mark far out, and the centre too.", "Densities of states are of both spins, and are converged to about 5%, except beside narrow peaks and in dips. Those at the Fermi level are averaged over about 0.1 eV, so beside a steep edge they take in its tail.", "The rest of the states lies in shells that aren't named, such as most elements' outer s, or in no orbital, as between the atoms. Most metals' empty p shells aren't projected on, so their neighbours' counts and shares take in part of that weight.", "The empty d shell of Ba is projected on for the shares, and not for the counts.", "The d shell of Ba is wide enough to take in part of the neighbours' states, so its weight at the Fermi level can be too high.", "These states are calculated without spin–orbit coupling, which would split Au 5d, Ba 5p and In 5p."], "values": {"filled_shells": {"Ba 5p": {"electrons_per_atom": 5.9, "centre_eV": -13.86, "lower_mark_eV": -14.0, "upper_mark_eV": -13.3}, "Au 5d": {"electrons_per_atom": 9.7, "centre_eV": -4.57, "lower_mark_eV": -5.4, "upper_mark_eV": -3.5}, "In 5s": {"electrons_per_atom": 1.2, "centre_eV": -5.67, "lower_mark_eV": -8.7, "upper_mark_eV": -1.8}, "In 5p": {"electrons_per_atom": 2.2, "centre_eV": -3.04, "lower_mark_eV": -8.1, "upper_mark_eV": -0.5}, "Ga 4s": {"electrons_per_atom": 1.2, "centre_eV": -6.27, "lower_mark_eV": -8.8, "upper_mark_eV": -2.4}, "Ga 4p": {"electrons_per_atom": 2.4, "centre_eV": -2.8, "lower_mark_eV": -7.5, "upper_mark_eV": -0.6}}, "states_at_the_fermi_level_per_eV_per_atom": 0.36, "mean_states_per_eV_per_atom_in_ranges_from_the_fermi_level": {"−1.5 to 0 eV": 0.44, "−0.3 to 0 eV": 0.39, "0 to 0.3 eV": 0.36, "0 to 1.5 eV": 0.36}, "shares_at_the_fermi_level_percent": {"In 5p": 35, "Ga 4p": 25, "Ba 5d": 21, "In 5s": 6, "Ga 4s": 3, "Au 5d": 3, "the rest": 7}, "states_at_the_fermi_level_per_eV_per_atom_of_its_element": {"Ba 5d": 0.37, "Au 5d": 0.098, "In 5s": 0.055, "In 5p": 0.31, "Ga 4s": 0.041, "Ga 4p": 0.29}}, "structure": {"cell": {"a": 4.784, "c": 11.483}, "sites": [["Ba", "2g", 0, 0.5, 0.2438], ["Au", "1a", 0, 0, 0], ["In", "1c", 0.5, 0.5, 0.5], ["In", "1d", 0, 0, 0.5], ["In", "2g", 0, 0.5, 0.8754], ["Ga", "1b", 0.5, 0.5, 0], ["Ga", "2g", 0, 0.5, 0.6369]], "relaxed_in": "r²SCAN", "starting_structure": "a calculated one from the Alexandria database"}, "ground_state": {"method": "r²SCAN", "program": "our DFT code", "energy_above_hull_meV_per_atom": 45, "magnetic_order": "none"}, "notes_on_the_results": {"notes": ["Within 1.5 eV of the Fermi level the density of states, per eV and atom and averaged over about 0.1 eV, is highest (0.67) at +1.35 eV. Within 1.5 eV of the Fermi level it is lowest (0.19) at +0.65 eV."]}, "run_times": {"this_property": ["Our DFT code, r²SCAN single point with density of states, 2 runs (10 atoms, 192 k-points, 1,176-point k-mesh for the density of states): 39 s each on 16 vCPUs (AMD EPYC).", "Of these, the runs added for the analysis of the shells (methods run: r²SCAN) used 10 vCPU-minutes.", "Of these, the runs added for the analysis of the Fermi level (methods run: r²SCAN) used 10 vCPU-minutes.", "A calculation may also rest on runs that weren't added for it."]}}